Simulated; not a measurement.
{"reaction": "[Al(H₂O)₆]³⁺ + C₃H₆NO₂⁻ ⇌ [Al(C₃H₇NO₂)(OH)(H₂O)₄]²⁺ + H₂O", "what": "Binding of C₃H₆NO₂⁻, to give Al(III) with 1 × β-alaninate, at a net charge of +2", "ligand": {"name": "β-alaninate", "as_a_neutral_molecule": "C₃H₇NO₂", "SMILES_without_its_movable_protons,_and_with_its_donors_numbered": "[NH2:1]CCC([O-:2])=[O:3]"}, "about": "An equilibrium in water at 25 °C and infinite dilution, of the sort that decides what wet etches, cleans and polishes dissolve and keep in solution. A complex here has one central atom, and is given in its lowest form found, with whatever number of bound waters that has. Ions and ligands are crossed to fill series, so many of these species would really precipitate, polymerise or react further, or form too slowly to be seen, and none of that is considered.", "series": ["Binding of C₃H₆NO₂⁻, to give M(III) with 1 × β-alaninate, at a net charge of +2", "Binding of L, with a charge of −1, to give Al(III) with 1 × L, at a net charge of +2", "Binding of C₃H₆NO₂⁻, to give Al(III) with n × β-alaninate, at a net charge of +3 − n"], "method": {"solvent": "There are two models of the water, both inside a continuum. The fuller one gives each solute 12 explicit outer waters, beyond any that are bound to its centre. The other has no outer waters. The continuum has no hydrogen bonds, and hydrates small or highly charged ions too weakly, so without outer waters a reaction that neutralises charge is often too favourable by many powers of ten.", "structures": "The learned potential OrbMol-v2, with a cheap continuum and corrections from DFT, searched the number of bound waters, the donors, the protons' places, the shape and the conformation. The lowest forms were then relaxed in B3LYP-D4 by PySCF, in C-PCM water with SMD's radii, with def2-SVP on H to F, def2-TZVP on heavier atoms (less the main groups' f functions), and diffuse functions on N, chalcogens and halogens. They were ranked by their free energy in ωB97M-V, the main method, less 8 kJ/mol for each bound water, which is our estimate of its gain from outer waters. The lowest was given outer waters, as were any close second and any likely form with one or two more bound waters, which may last only among outer ones. The lowest of those was then taken, by that method and the potential's vibrations, or by DFT's own where those were in doubt. It's used in every method. The model with no outer waters uses the form from which that cluster was begun, which needn't be its own lowest. Except under its clusters, a species is described below as it is with no outer waters.", "outer_waters": "The learned potential searched about 250 arrangements of the outer waters on that form, and B3LYP-D4 relaxed the whole of the likeliest cluster in which the solute keeps its protons and ligands. Its vibrations are from one-sided differences of DFT's forces, less the potential's estimate of their anharmonic error. A solute X has the chemical potential of X(H₂O)₁₂, less that of (H₂O)₁₂ at a twelfth of the liquid's concentration. One minimum so stands for the liquid's many arrangements. Bound waters may come off as it relaxes, which leaves more than 12 outer ones, and those further ones are subtracted at water's own chemical potential. The solute's conformation isn't searched again among the waters, so it may keep an inner hydrogen bond that they would really open. A free ligand, or an ion with only water's ligands, usually has the mean of two or three independent searches. Any CCSD(T) value with outer waters is ωB97M-V's, plus what CCSD(T) changes in the reaction without them, in which each proton is for this counted as H₃O⁺ less H₂O. There is none if a species has another form among the waters.", "free_energies": "All methods share the terms for nuclear motion: a rigid rotor with B3LYP-D4's unscaled harmonic vibrations, from differences of its forces, with Grimme's free-rotor entropy for modes under about 100 cm⁻¹. Small imaginary wavenumbers, which waters' nearly free turns often give, count as real. The terms include the spin's multiplicity and the symmetry number, which for a complex and its clusters is that of its donors on the nearest ideal polyhedron, halved if it's chiral and its ligand isn't. A linear complex has the whole molecule's, if that is larger. Other forms, conformers and orbital degeneracy aren't counted. Solutes are at 1 mol/L, and water is the pure liquid.", "energies": "Final energies are single points by PySCF, in the def2-TZVPD basis with density fitting, in SMD's continuum of water at 25 °C, with SMD18's radii for Br and I and at least 2 Å for each metal. Elements past Kr have def2's scalar-relativistic core potentials, and there is no other relativity, no spin–orbit coupling and no counterpoise correction. The second continuum is C-PCM, with 1.2 times the van der Waals radii (1.32 Å for H, and at least 2.4 Å for metals) and no surface tensions. The values in a vacuum are on the same structures. There most ions with two or more negative charges don't bind their last electrons, which only the basis holds in. CCSD(T) is a composite estimate of its basis limit in a vacuum, with ωB97M-V's solvation energy added: Hartree–Fock in quadruple zeta, MP2's correlation extrapolated from triple and quadruple zeta (both by PySCF), and Psi4's DLPNO-CCSD(T) less its local MP2 in triple zeta, with its normal cut-offs, but for a tight one on pairs and looser ones on triples. The bases are jun-cc-pV(n+d)Z for H, B to F and Al to Cl, cc-pwCVnZ for the d block, and aug-cc-pwCVnZ less its highest diffuse shell for the heavier p block, with core potentials from Cu on. The d block's outer cores and the heavier p block's d shells are correlated, and other cores are frozen. On 14 small reactions of ours, the local approximation was 0.014 eV (0.6% of their mean size) from canonical CCSD(T) on average, and at most 0.04 eV (3%), and bound every complex a little too weakly.", "water": "With outer waters, a water molecule's chemical potential is the step from (H₂O)₁₂ to (H₂O)₁₃, by the means of about 16 searches of each. Without them, it's that of one molecule in the continuum, at 55.34 mol/L.", "properties": "Charges, spins and Wiberg's bond orders are of ωB97M-V's orbitals in SMD, in intrinsic atomic orbitals that are built on the free atoms' Hartree–Fock orbitals. The frontier levels are that calculation's too, where the lowest empty one is often a diffuse state, and the dipole is about the centre of mass.", "tests": "Of 464 species that were searched again with twice the starts, 13 came out over 14 kJ/mol lower with outer waters, which is 2.5 powers of ten in a constant, and 13 as much higher. The largest fall was 25 kJ/mol. Of 925 searches of outer waters on ions that had several, 1 ended over 25 kJ/mol above their middle one, or the lower of two. Such a stray is left out, but wouldn't be noticed in a complex with a ligand, which nearly always has only one. In 189 reactions with no outer waters, ωB97M-V/def2-QZVPPD was 2.9 kJ/mol from the main method on average (4.2% of their free energies' mean size). In 189 reactions with no outer waters, ωB97M-V by Psi4 was 0.9 kJ/mol from the main method on average (1.3% of their free energies' mean size).", "runs": "The runs below include those on rival forms, whose warnings needn't apply to the forms that are used."}, "results": [{"model": "with 12 outer waters", "equation": "[Al(H₂O)₆]³⁺ + C₃H₆NO₂⁻ ⇌ [Al(C₃H₇NO₂)(OH)(H₂O)₄]²⁺ + H₂O", "known_error": "Against 553 binding constants that were measured, or follow from measured constants, ωB97M-V's values with 12 outer waters were 2.5 powers of ten off on average (50% of their mean size), with a mean error of +1.8. The other methods' average misses were: PBE0-D3(BJ) 3.3, r²SCAN-D4 2.9, CCSD(T) 2.5 (on 131). Between like-charged cases that differ only in the ion or the ligand, the 2741 changes were off by 67% of their measured mean size, and 92% of the 1754 of a power of ten or more had the right sign. Within one oxidation state, the 2708 changes were off by 67% of their measured mean size, and 92% of the 1736 of a power of ten or more had the right sign. The check of ωB97M-V, whose marks were 2 powers of ten, 50% and 85%, was missed. For the 172 with a ligand that we class, like this one, as binding by two donors, the mean error was +2.3, with a standard deviation of 1.8. For the 51 with this case's charges, the mean error was +0.3, with a standard deviation of 2.1. For the 10 with this ion, the mean error was +3.8, with a standard deviation of 4.7. Too few have this ligand to give an error for those.", "scatter": "Independent searches of one solute's outer waters scatter by about 6 kJ/mol, which here is a standard deviation of about 1.3 in the value.", "log₁₀ K of binding": {"ωB97M-V": 5.3, "PBE0-D3(BJ)": 6.5, "r²SCAN-D4": 5.4, "CCSD(T)": 5.4}, "agreement": "The 4 methods agree in sign, and span 1.2, or 23% of ωB97M-V's value. They share the structures and the model of the water, whose errors aren't in that spread."}, {"model": "with no outer waters", "equation": "[Al(H₂O)₆]³⁺ + C₃H₆NO₂⁻ ⇌ [Al(C₃H₇NO₂)(OH)(H₂O)₄]²⁺ + H₂O", "known_error": "Against 553 binding constants that were measured, or follow from measured constants, ωB97M-V's values with no outer waters were 9.3 powers of ten off on average (185% of their mean size), with a mean error of +9.3. The other methods' average misses were: PBE0-D3(BJ) 10.0, r²SCAN-D4 10.1, LC-ωPBE-D3(BJ) 10.4, CCSD(T) 9.1 (on 188). Between like-charged cases that differ only in the ion or the ligand, the 2741 changes were off by 121% of their measured mean size, and 93% of the 1754 of a power of ten or more had the right sign. Within one oxidation state, the 2708 changes were off by 120% of their measured mean size, and 93% of the 1736 of a power of ten or more had the right sign. The check of ωB97M-V, whose marks were 2 powers of ten, 50% and 85%, was missed. For the 172 with a ligand that we class, like this one, as binding by two donors, the mean error was +9.8, with a standard deviation of 4.6. For the 51 with this case's charges, the mean error was +10.5, with a standard deviation of 5.4. For the 10 with this ion, the mean error was +20.4, with a standard deviation of 11.9. Too few have this ligand to give an error for those.", "log₁₀ K of binding": {"ωB97M-V": 21.6, "PBE0-D3(BJ)": 22.9, "r²SCAN-D4": 22.8, "LC-ωPBE-D3(BJ)": 22.4, "CCSD(T)": 21.6}, "agreement": "The 5 methods agree in sign, and span 1.3, or 6% of ωB97M-V's value. They share the structures and the model of the water, whose errors aren't in that spread.", "in_another_continuum": {"ωB97M-V in C-PCM": 33.1}}], "free_energy's_parts_kJ_per_mol": {"ωB97M-V energy in a vacuum": -1528.3, "ωB97M-V SMD solvation": 1378.3, "B3LYP-D4 nuclear motion, with spin and symmetry": 26.8, "total with no outer waters": -123.1, "ωB97M-V change to the model with outer waters": 92.7, "total with 12 outer waters": -30.5}, "species": [{"species": "[Al(H₂O)₆]³⁺", "spin": "singlet", "coordination_number": 6, "shape": "octahedral", "bonds_to_the_centre": [{"donor": "H₂O", "B3LYP-D4_lengths_Å": [1.901, 1.901, 1.902, 1.902, 1.902, 1.903], "ωB97M-V_bond_orders": [0.38, 0.38, 0.38, 0.38, 0.37, 0.38]}], "ωB97M-V_charges_e": {"Al": 1.6, "H₂O, on average": 0.23}, "most_positive_proton": {"on": "O", "ωB97M-V_charge_e": 0.462, "B3LYP-D4_bond_length_Å": 0.973}, "ωB97M-V_levels_eV": {"highest filled": -13.354, "lowest empty": 0.156}, "ωB97M-V_dipole_D": 2.11, "ωB97M-V_SMD_solvation_energy_kJ_per_mol": -1971.8, "CCSD_T1_diagnostic": 0.008, "B3LYP-D4_zero_point_energy_kJ_per_mol": 400.5, "B3LYP-D4_symmetric_stretch_of_the_bonds_to_the_centre_cm⁻¹": 475, "symmetry_number": 24, "searched": {"relaxations by the learned potential": 264, "constitutions ranked by DFT": 7, "forms that DFT began to relax": 2}, "its_clusters_with_outer_waters": [{"hydrogen_bonds_given_to_the_outer_waters": 12, "hydrogen_bonds_taken_from_them": 1, "ωB97M-V_charge_on_them_e": 1.05, "B3LYP-D4_bonds_to_the_centre_Å": {"H₂O": [1.897, 1.899, 1.904, 1.906, 1.91, 1.936]}, "ωB97M-V_chemical_potential_less_that_with_no_outer_waters_kJ_per_mol": -100.9}, {"hydrogen_bonds_given_to_the_outer_waters": 12, "hydrogen_bonds_taken_from_them": 1, "ωB97M-V_charge_on_them_e": 1.06, "B3LYP-D4_bonds_to_the_centre_Å": {"H₂O": [1.897, 1.903, 1.908, 1.912, 1.913, 1.917]}, "ωB97M-V_chemical_potential_less_that_with_no_outer_waters_kJ_per_mol": -102.1}, {"hydrogen_bonds_given_to_the_outer_waters": 12, "hydrogen_bonds_taken_from_them": 1, "ωB97M-V_charge_on_them_e": 1.04, "B3LYP-D4_bonds_to_the_centre_Å": {"H₂O": [1.903, 1.906, 1.907, 1.907, 1.916, 1.925]}, "ωB97M-V_chemical_potential_less_that_with_no_outer_waters_kJ_per_mol": -100.4}]}, {"species": "C₃H₆NO₂⁻", "spin": "singlet", "most_positive_proton": {"on": "N", "ωB97M-V_charge_e": 0.297, "B3LYP-D4_bond_length_Å": 1.021}, "ωB97M-V_most_negative_donor's_charge_e": -0.79, "ωB97M-V_levels_eV": {"highest filled": -9.236, "lowest empty": 1.227}, "ωB97M-V_dipole_D": 9.16, "ωB97M-V_SMD_solvation_energy_kJ_per_mol": -305.6, "CCSD_T1_diagnostic": 0.0149, "B3LYP-D4_zero_point_energy_kJ_per_mol": 248.9, "symmetry_number": 1, "searched": {"relaxations by the learned potential": 176, "constitutions ranked by DFT": 1, "forms that DFT began to relax": 5}, "its_clusters_with_outer_waters": [{"hydrogen_bonds_given_to_the_outer_waters": 0, "hydrogen_bonds_taken_from_them": 6, "ωB97M-V_charge_on_them_e": -0.46, "ωB97M-V_chemical_potential_less_that_with_no_outer_waters_kJ_per_mol": -20.6}, {"hydrogen_bonds_given_to_the_outer_waters": 0, "hydrogen_bonds_taken_from_them": 6, "ωB97M-V_charge_on_them_e": -0.46, "ωB97M-V_chemical_potential_less_that_with_no_outer_waters_kJ_per_mol": -15.7}, {"hydrogen_bonds_given_to_the_outer_waters": 0, "hydrogen_bonds_taken_from_them": 6, "ωB97M-V_charge_on_them_e": -0.47, "ωB97M-V_chemical_potential_less_that_with_no_outer_waters_kJ_per_mol": -18.3}]}, {"species": "[Al(C₃H₇NO₂)(OH)(H₂O)₄]²⁺", "spin": "singlet", "coordination_number": 6, "shape": "octahedral", "opposite_each_other": ["H₂O and H₂O", "H₂O and OH", "H₂O and carboxyl O of C₃H₇NO₂"], "bonds_to_the_centre": [{"donor": "carboxyl O of C₃H₇NO₂", "B3LYP-D4_lengths_Å": [1.864], "ωB97M-V_bond_orders": [0.43]}, {"donor": "OH", "B3LYP-D4_lengths_Å": [1.803], "ωB97M-V_bond_orders": [0.54]}, {"donor": "H₂O", "B3LYP-D4_lengths_Å": [1.943, 1.943, 1.953, 1.978], "ωB97M-V_bond_orders": [0.35, 0.35, 0.34, 0.33]}], "ωB97M-V_charges_e": {"Al": 1.49, "C₃H₇NO₂": 0.29, "H₂O, on average": 0.19, "OH": -0.55}, "the_ligands'_movable_protons_are_on": {"amine N": 1}, "most_positive_proton": {"on": "O", "ωB97M-V_charge_e": 0.452, "B3LYP-D4_bond_length_Å": 0.972}, "ωB97M-V_levels_eV": {"highest filled": -10.711, "lowest empty": 0.39}, "ωB97M-V_dipole_D": 11.54, "ωB97M-V_SMD_solvation_energy_kJ_per_mol": -868.2, "CCSD_T1_diagnostic": 0.0115, "B3LYP-D4_zero_point_energy_kJ_per_mol": 597.9, "symmetry_number": 1, "searched": {"relaxations by the learned potential": 220, "constitutions ranked by DFT": 26, "forms that DFT began to relax": 9}, "B3LYP-D4_harmonic_wavenumbers_cm⁻¹": "44 71 94 115 125 151 158 171 190 192 209 214 236 247 253 264 287 301 313 319 322 337 378 388 415 442 448 460 492 501 551 626 636 670 678 691 702 716 784 859 882 934 965 990 1059 1119 1128 1248 1321 1348 1402 1403 1431 1456 1538 1569 1575 1584 1593 1624 1637 1638 2671 3064 3105 3128 3140 3169 3446 3506 3732 3738 3740 3778 3802 3809 3816 3836", "B3LYP-D4_atoms_Å": "Al 0.000 0.000 0.000; N 3.048 -2.153 0.950; C 2.311 -2.542 2.191; C 2.109 -1.356 3.127; C 1.329 -0.224 2.487; O 0.338 -0.580 1.739; O 1.661 0.963 2.655; H 3.958 -1.729 1.173; H 3.242 -2.981 0.372; H 2.893 -3.325 2.693; H 1.352 -2.968 1.871; H 1.535 -1.712 3.999; H 3.068 -0.970 3.500; O -0.561 0.607 -1.758; O -0.699 -1.786 -0.369; O 1.645 -0.414 -0.613; O 0.380 1.832 0.525; O -1.868 0.424 0.493; H 2.506 -1.462 0.335; H -1.499 0.688 -1.998; H -0.076 0.301 -2.543; H -0.705 -2.100 -1.289; H -0.337 -2.508 0.174; H 2.215 0.324 -0.867; H 0.908 1.792 1.376; H 0.856 2.404 -0.099; H -2.444 -0.305 0.777; H -2.011 1.155 1.118", "its_clusters_with_outer_waters": [{"hydrogen_bonds_given_to_the_outer_waters": 8, "hydrogen_bonds_taken_from_them": 3, "ωB97M-V_charge_on_them_e": 0.49, "B3LYP-D4_bonds_to_the_centre_Å": {"carboxyl O of C₃H₇NO₂": [1.915], "OH": [1.829], "H₂O": [1.898, 1.94, 1.952, 1.958]}, "ωB97M-V_chemical_potential_less_that_with_no_outer_waters_kJ_per_mol": -35.8}], "the_first_cluster's_B3LYP-D4_atoms_Å": "Al 0.000 0.000 0.000; N 3.165 -2.318 -0.013; C 2.858 -2.597 1.420; C 3.051 -1.361 2.292; C 2.171 -0.204 1.859; O 0.940 -0.502 1.591; O 2.630 0.945 1.745; H 4.145 -2.041 -0.138; H 2.995 -3.162 -0.596; H 3.519 -3.406 1.755; H 1.822 -2.953 1.461; H 2.772 -1.630 3.325; H 4.100 -1.036 2.303; O -1.008 0.579 -1.500; O -0.729 -1.788 -0.189; O 1.445 -0.450 -1.027; O 0.570 1.840 0.352; O -1.565 0.316 1.123; H 2.548 -1.548 -0.415; H -1.748 1.252 -1.495; H -0.711 0.398 -2.436; H -0.409 -2.243 -1.008; H -0.756 -2.469 0.547; H 1.792 0.202 -1.662; H 1.416 1.761 0.876; H 0.758 2.425 -0.441; H -2.266 -0.347 1.028; H -2.026 1.203 1.201; O -0.099 0.010 -3.943; H 0.762 0.472 -3.811; H 0.103 -0.933 -3.793; O -1.319 4.301 -2.614; H -1.958 3.647 -2.233; H -1.417 4.223 -3.575; O -2.894 2.420 -1.439; H -3.778 2.193 -1.815; H -3.021 2.580 -0.475; O 2.145 1.377 -3.126; H 1.823 2.210 -2.705; H 2.954 1.607 -3.607; O -2.820 2.643 1.289; H -2.108 3.275 1.575; H -3.540 2.718 1.934; O 0.547 -2.480 -2.494; H 1.139 -3.249 -2.358; H 1.013 -1.722 -2.042; O 1.043 3.425 -1.715; H 1.582 4.198 -1.486; H 0.186 3.783 -2.082; O -5.296 1.793 -2.602; H -5.998 2.434 -2.408; H -5.663 0.939 -2.322; O -0.849 -3.607 1.724; H -0.759 -3.048 2.537; H -1.732 -4.003 1.777; O 2.363 -4.514 -1.713; H 2.992 -4.903 -2.341; H 1.953 -5.273 -1.267; O -0.570 3.980 1.867; H -0.102 3.274 1.373; H -0.404 4.791 1.362; O -0.347 -1.787 3.680; H 0.088 -1.251 2.978; H -1.124 -1.271 3.944"}], "run_times": ["a search by a learned potential (OrbMol-v2, with a cheap continuum), with single points by B3LYP-D4 in C-PCM water in PySCF, 3 runs (3 to 22 atoms): 18 to 154 s each on 8 vCPUs (AMD EPYC).", "relaxation of the likeliest forms by B3LYP-D4 in C-PCM water, in PySCF, 2 runs (19 to 28 atoms): 181 to 960 s each on 8 vCPUs (AMD EPYC).", "a search by a learned potential (OrbMol-v2, with a cheap continuum), with single points and forces by B3LYP-D4 in C-PCM water in PySCF (22 atoms): 209 s on 8 vCPUs (AMD EPYC).", "relaxation of the likeliest forms by B3LYP-D4 in C-PCM water, in PySCF, 2 runs (3 to 12 atoms): 17 to 199 s each on 4 vCPUs (AMD EPYC).", "vibrations by B3LYP-D4 in C-PCM water, in PySCF, 2 runs (3 to 12 atoms): 5 to 190 s each on 4 vCPUs (AMD EPYC).", "def2-TZVPD single points in PySCF, in four functionals in SMD water, and in ωB97M-V also in C-PCM and a vacuum, 11 runs (3 to 28 atoms): 11 to 1,393 s each on 4 vCPUs (AMD EPYC).", "vibrations by B3LYP-D4 in C-PCM water, in PySCF, 2 runs (19 to 28 atoms): 289 to 954 s each on 16 vCPUs (AMD EPYC).", "a search of outer waters by a learned potential (OrbMol-v2, with a cheap continuum), 7 runs (48 to 64 atoms): 503 to 1,524 s each on 32 vCPUs (AMD EPYC, Intel Xeon).", "relaxation with outer waters by B3LYP-D4 in C-PCM water, in PySCF, 7 runs (48 to 64 atoms): 413 to 1,426 s each on 16 vCPUs (AMD EPYC).", "vibrations with outer waters by B3LYP-D4 in C-PCM water, in PySCF, 12 runs (48 to 64 atoms): 1,519 to 2,923 s each on 32 vCPUs (AMD EPYC, Intel Xeon).", "def2-TZVPD single points in PySCF, in three functionals in SMD water, 6 runs (48 to 55 atoms): 660 to 2,255 s each on 16 vCPUs (AMD EPYC).", "a search by a learned potential (OrbMol-v2, with a cheap continuum), with single points and forces by B3LYP-D4 in C-PCM water in PySCF (28 atoms): 562 s on 16 vCPUs (AMD EPYC).", "def2-TZVPD single points in PySCF, in three functionals in SMD water (64 atoms): 1,479 s on 32 vCPUs (AMD EPYC)."]}